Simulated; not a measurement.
{"formula": "BaV8O16", "space_group": "P-1", "property": "surface energy and work function", "of": {"face": "(0 0 1)", "terminations": ["half a plane of O, with Ba at 0.30 Å beneath it as cut", "half a plane of O, with 2 V at 1.00 Å beneath it as cut"]}, "method": {"name": "r²SCAN on a slab", "program": "dft", "known_error": "In our r²SCAN tests on four faces of Fe and Ni, work functions were 0.25 to 1.0 eV too low, and Fe's mean surface energy matched measurement; other magnets' are untested."}, "notes": ["The slab was started in the crystal's magnetic order, and no other was tried at the face.", "The surface stress is rough: in our test on one face of a metal, it went from 0.8 to 1.9 N/m with the mesh and the thickness.", "The moments are sizes, for each element's outermost atoms, however deep those lie. Each is within a sphere whose radius is about 0.4 of its atom's shortest bond, so a change in that bond at the face changes the value by that alone.", "The cut leaves half of one plane on each side, and a face that ends in a whole plane can have very different values.", "The cut breaks 12.4 V–O (1.92 to 2.05 Å) and 7.5 Ba–O (2.88 to 2.90 Å) bonds per nm², for the two new faces together.", "The slab's two sides differ, so its energy and stress are their means, and any pair of numbers is in the order of the terminations.", "The slab's atoms weren't shaken in DFT, so any distortion that orders the orbitals at the face may have been missed. In our tests with a U on six faces whose ions have a choice of orbitals, shaking lowered two surface energies, by 12 and 23%.", "The slab is bare and stoichiometric. A learned potential (PET-OMat) chose its cut and starting positions, from which r²SCAN relaxed it, with its middle held. A reconstruction may have been missed, and no other thickness was tried.", "The remaining notes are on the crystal's structure and ground state.", "Without a U, r²SCAN can turn an insulating oxide or halide with moments into a metal.", "r²SCAN can give a metal moments that are too large, or that the real one lacks, and can choose the wrong order."], "caution": "Some of these results are doubtful; see the notes after them.", "structure": {"cell": {"a": 5.67, "b": 7.239, "c": 7.242, "alpha": 87.83, "beta": 78.7, "gamma": 78.7}, "sites": [["Ba", "1a", 0, 0, 0], ["V", "2i", 0.0715, 0.524, 0.187], ["V", "2i", 0.1665, 0.8137, 0.5238], ["V", "2i", 0.3389, 0.1831, 0.4652], ["V", "2i", 0.4286, 0.4657, 0.8177], ["O", "2i", 0.0221, 0.2952, 0.6223], ["O", "2i", 0.1485, 0.0434, 0.352], ["O", "2i", 0.1691, 0.6233, 0.7054], ["O", "2i", 0.1698, 0.352, 0.9573], ["O", "2i", 0.3246, 0.6458, 0.0436], ["O", "2i", 0.3324, 0.3797, 0.2954], ["O", "2i", 0.3464, 0.9575, 0.6457], ["O", "2i", 0.4808, 0.7044, 0.3793]], "relaxed_in": "r²SCAN", "starting_structure": "a calculated one from the Alexandria database", "slab": {"atoms": 50, "thickness_A": 14.2, "surface_cell": {"a": 5.67, "b": 7.24, "gamma": 78.7}}}, "values": {"mean_surface_energy_J_per_m2": 0.99, "work_function_eV": [3.71, 4.83], "mean_tensile_surface_stress_averaged_over_directions_N_per_m": -0.7, "outer_atoms_move_out_from_slab_middle_A": [{"O": 0.01}, {"O": 0.04}], "moment_within_spheres_of_topmost_atoms_μB": [{"V": {"least": 0.35, "greatest": 0.68}}, {"V": 1.09}], "their_moment_within_spheres_in_the_crystal_μB": [{"V": 1.0}, {"V": 1.0}]}, "ground_state": {"method": "r²SCAN", "program": "dft", "energy_above_hull_meV_per_atom": 0, "magnetic_order": "ferromagnetic"}, "notes_on_the_results": {"notes": ["In r²SCAN+U (U = 1 eV on V) the crystal has a gap of 0.23 eV. Here it's relaxed and cut without the U, which our slabs keep only for closed shells, or for magnets with a clear gap. The slab's d or f electrons may still have settled in other orbitals than the crystal's, which isn't checked directly.", "Another cut of this face gives 0.99 J/m², as the mean of its two sides."]}, "run_times": {"this_property": ["The learned potential PET-OMat, first guess at the structure, which DFT may not use (25 atoms): 15 s on 4 vCPUs (AMD EPYC).", "The learned potential PET-OMat, screening and relaxations of candidate slabs, 4 runs: from 2.3 min (at most 96 atoms, 1 face) to 6.2 min (at most 96 atoms, 12 faces) on 16 vCPUs (AMD EPYC), summing to 14 min.", "r²SCAN relaxation in a fixed cell, 5 runs (spin-polarised, cell with vacuum): from 5.2 min (50 atoms, 35 k-points, 9 steps) to 14 min (75 atoms, 28 k-points, 14 steps) on 16 vCPUs, summing to 45 min.", "r²SCAN single point, 8 runs (spin-polarised): from 3.0 min (25 atoms, 800 k-points) to 8.0 min (75 atoms, 60 k-points, cell with vacuum) on 16 vCPUs (AMD EPYC), summing to 40 min.", "Together these used 26 vCPU-hours.", "These runs were for 5 cuts of its faces together."]}}